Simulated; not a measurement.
{"material": "amorphous P₀.₆Si₀.₄O₁.₆₇N₀.₄₂ on Si", "family": "amorphous insulators on silicon, germanium and other cubic channels", "design": {"channel": "Si", "host": "P", "guest": "Si", "share": 0.4, "nitrogen": 0.2}, "what": "one cell of amorphous P₀.₆Si₀.₄O₁.₆₇N₀.₄₂", "formula": "N16O61P22Si15", "method": "Quenched from the melt with the learned potential PET-MAD, which also gave the vibrations, and relaxed with its cell in r²SCAN (our DFT code). The gap with vibrations is from one snapshot, so its difference from the gap at rest is noisy. A gap is at Γ. It passes over one filled level for every 20 anions, and up to as many empty ones that are spread over fewer than ten atoms. The optical permittivity is from r²SCAN in VASP.", "check_against_measurements": {"summary": "This method failed its check, against internal photoemission from one group on 12 channels and photoemission from seven groups on silicon. Between channels, a change in the insulator's conduction edge over the channel's valence edge was 0.68 eV off (root mean square), where 0.5 was allowed and predicting no change gives 0.70. A change of insulator was 0.69 eV off for electrons, against 0.64, and 0.87 for holes, against 0.92. Without silica, both were about twice as far off as predicting no change. Against internal photoemission, the conduction edges of insulators other than silica lay 0.5 eV too low on silicon, on average, and 0.5 eV too high on germanium. Barriers for holes were 0.7 eV too high on average, and Al₂O₃'s and HfO₂'s on silicon 0.9 to 2.3 eV too high. Nine of the alloy channels weren't compared, SiGe among them. The channel's gap, which the barrier for electrons subtracts, is unchecked, as are the density, the permittivity and the bonds.", "properties": {}}, "caveats": ["By our own rule, a cell is partly crystallised if its cations' strongest Bragg peak is over half a perfect crystal's. Glassy ones have 0.15 to 0.4 of it, and some lie between.", "The hybrid's gaps of these glasses can miss those of real films by about 2 eV either way. Silica's is 9.9 eV against a measured 8.9 (Afanas'ev and Stesmans, 2000)."], "quench_ps": 14.1, "partly_crystallised": false, "density_g_cm3": 2.349, "optical_permittivity_zz": 2.449, "gap_ev": {"r2scan": 4.639, "hse06": 5.653, "dielectric_dependent_pbe0": 7.989, "dielectric_dependent_pbe0_with_vibrations": 7.867}, "cations": {"P": {"anions_around": 4.0, "median_bond_angstrom": 1.565}, "Si": {"anions_around": 4.067, "median_bond_angstrom": 1.638}}, "largest_force_left_ev_angstrom": 0.043, "structure_from_learned_potential": {"lattice_angstrom": [[11.737, 0.0, 0.0], [0.0, 11.737, 0.0], [0.0, 0.0, 11.737]], "sites_fractional": [["O", 0.9289, 0.6838, 0.6275], ["O", 0.3507, 0.6872, 0.6462], ["O", 0.7444, 0.0624, 0.3834], ["O", 0.7524, 0.1331, 0.5962], ["P", 0.2647, 0.7834, 0.9856], ["P", 0.8896, 0.6579, 0.4989], ["P", 0.6282, 0.6164, 0.4839], ["Si", 0.7521, 0.0595, 0.2456], ["O", 0.5581, 0.138, 0.4875], ["O", 0.4855, 0.8515, 0.5844], ["N", 0.2689, 0.1721, 0.1399], ["Si", 0.5485, 0.1885, 0.9935], ["O", 0.4679, 0.0398, 0.681], ["N", 0.8122, 0.5352, 0.7449], ["O", 0.1967, 0.5334, 0.9165], ["Si", 0.9623, 0.3816, 0.0911], ["P", 0.3709, 0.7884, 0.5671], ["O", 0.3279, 0.3819, 0.1825], ["O", 0.1488, 0.7192, 0.0086], ["P", 0.4457, 0.568, 0.6631], ["O", 0.0053, 0.8894, 0.0807], ["P", 0.1942, 0.4021, 0.8816], ["O", 0.7251, 0.8849, 0.9245], ["P", 0.7715, 0.0159, 0.6619], ["O", 0.0548, 0.0738, 0.2011], ["O", 0.6481, 0.4771, 0.4439], ["P", 0.231, 0.2012, 0.4761], ["O", 0.0014, 0.166, 0.8085], ["O", 0.6338, 0.2919, 0.0439], ["O", 0.872, 0.3322, 0.7826], ["O", 0.1007, 0.0015, 0.9218], ["N", 0.934, 0.8377, 0.8671], ["O", 0.0116, 0.5071, 0.0464], ["P", 0.8758, 0.4291, 0.6964], ["O", 0.5043, 0.3223, 0.399], ["N", 0.9279, 0.5457, 0.4411], ["N", 0.2282, 0.3315, 0.9881], ["O", 0.1925, 0.0834, 0.5494], ["O", 0.7602, 0.7494, 0.7582], ["Si", 0.1801, 0.1227, 0.2324], ["Si", 0.9874, 0.9551, 0.1968], ["Si", 0.7563, 0.0213, 0.9205], ["O", 0.3677, 0.7181, 0.0044], ["O", 0.7598, 0.0575, 0.7843], ["O", 0.3213, 0.5724, 0.3223], ["O", 0.2635, 0.897, 0.0768], ["O", 0.6376, 0.991, 0.1986], ["O", 0.8265, 0.394, 0.1235], ["Si", 0.1308, 0.5773, 0.0305], ["O", 0.5256, 0.8665, 0.7991], ["Si", 0.4123, 0.1366, 0.7685], ["P", 0.8053, 0.6539, 0.6853], ["O", 0.4371, 0.9339, 0.2112], ["O", 0.2542, 0.8537, 0.8728], ["N", 0.0331, 0.322, 0.1993], ["O", 0.2417, 0.9911, 0.2702], ["O", 0.6669, 0.103, 0.9766], ["Si", 0.2746, 0.6967, 0.3561], ["P", 0.3113, 0.2843, 0.0817], ["O", 0.1642, 0.4258, 0.338], ["Si", 0.7216, 0.3102, 0.1451], ["P", 0.9405, 0.4262, 0.5032], ["O", 0.2972, 0.0752, 0.819], ["P", 0.5338, 0.9261, 0.6916], ["O", 0.2822, 0.8851, 0.5818], ["N", 0.2192, 0.3056, 0.5545], ["O", 0.9276, 0.7629, 0.4287], ["Si", 0.3116, 0.3509, 0.6529], ["O", 0.0382, 0.8662, 0.2915], ["N", 0.5087, 0.1441, 0.2747], ["N", 0.0739, 0.3793, 0.83], ["Si", 0.1995, 0.9792, 0.8335], ["P", 0.4709, 0.1841, 0.3959], ["O", 0.9498, 0.2901, 0.9828], ["O", 0.4332, 0.2736, 0.0349], ["P", 0.989, 0.2808, 0.8546], ["O", 0.4612, 0.5557, 0.7848], ["N", 0.1522, 0.2048, 0.357], ["O", 0.1381, 0.9575, 0.7081], ["O", 0.8544, 0.9763, 0.2187], ["P", 0.8157, 0.7854, 0.8982], ["P", 0.1632, 0.9589, 0.5801], ["O", 0.7952, 0.684, 0.9669], ["P", 0.0588, 0.8109, 0.409], ["P", 0.6281, 0.369, 0.3767], ["P", 0.0738, 0.3249, 0.3241], ["O", 0.8668, 0.9492, 0.6214], ["O", 0.1941, 0.5596, 0.1504], ["N", 0.3512, 0.157, 0.4348], ["O", 0.2976, 0.7839, 0.2468], ["P", 0.5164, 0.0432, 0.1899], ["O", 0.5029, 0.1721, 0.8623], ["N", 0.1453, 0.7112, 0.4064], ["Si", 0.6956, 0.1499, 0.4736], ["N", 0.9851, 0.3294, 0.4282], ["N", 0.7548, 0.6547, 0.5475], ["O", 0.6537, 0.9485, 0.6352], ["O", 0.8251, 0.3875, 0.5748], ["N", 0.0744, 0.9066, 0.5014], ["P", 0.3074, 0.9038, 0.2004], ["O", 0.8817, 0.0373, 0.9741], ["O", 0.278, 0.3988, 0.7785], ["O", 0.38, 0.4667, 0.602], ["O", 0.6492, 0.3806, 0.2501], ["Si", 0.2526, 0.4793, 0.2439], ["O", 0.996, 0.4486, 0.631], ["O", 0.373, 0.7502, 0.4434], ["Si", 0.9801, 0.9394, 0.9528], ["O", 0.7604, 0.1876, 0.1986], ["O", 0.7121, 0.2796, 0.4245], ["O", 0.6163, 0.6794, 0.3776], ["O", 0.3943, 0.2431, 0.6843], ["O", 0.4893, 0.0763, 0.0691], ["N", 0.5449, 0.6093, 0.5843]]}, "structure_after_r2scan": {"lattice_angstrom": [[12.068, -0.302, -0.059], [-0.302, 11.393, -0.087], [-0.059, -0.087, 11.849]], "sites_fractional": [["O", 0.9227, 0.6964, 0.6251], ["O", 0.3528, 0.6847, 0.6275], ["O", 0.7363, 0.0534, 0.3884], ["O", 0.7487, 0.1326, 0.6002], ["P", 0.2504, 0.784, 0.974], ["P", 0.8842, 0.6563, 0.4995], ["P", 0.6371, 0.6255, 0.4631], ["Si", 0.7487, 0.045, 0.2523], ["O", 0.5589, 0.1348, 0.491], ["O", 0.4633, 0.8762, 0.5792], ["N", 0.2473, 0.1932, 0.1224], ["Si", 0.5479, 0.1802, 0.0058], ["O", 0.4691, 0.0575, 0.693], ["N", 0.8168, 0.5346, 0.7339], ["O", 0.1632, 0.5139, 0.9135], ["Si", 0.9672, 0.3736, 0.1044], ["P", 0.3564, 0.7987, 0.5621], ["O", 0.342, 0.3894, 0.1912], ["O", 0.1401, 0.7146, 0.0096], ["P", 0.4613, 0.5854, 0.6352], ["O", 0.9949, 0.8916, 0.0777], ["P", 0.2167, 0.3935, 0.8797], ["O", 0.715, 0.8733, 0.9238], ["P", 0.7593, 0.0125, 0.6652], ["O", 0.0567, 0.073, 0.2026], ["O", 0.6541, 0.4786, 0.4462], ["P", 0.2421, 0.2021, 0.4737], ["O", 0.9488, 0.1657, 0.8069], ["O", 0.6413, 0.2853, 0.0483], ["O", 0.9289, 0.3823, 0.8185], ["O", 0.0841, 0.0119, 0.9163], ["N", 0.9183, 0.8362, 0.8673], ["O", 0.009, 0.5075, 0.0663], ["P", 0.9024, 0.4406, 0.7088], ["O", 0.5166, 0.3166, 0.3925], ["N", 0.9174, 0.535, 0.454], ["N", 0.2999, 0.3626, 0.9739], ["O", 0.2016, 0.0808, 0.5464], ["O", 0.7502, 0.7455, 0.7548], ["Si", 0.1802, 0.1313, 0.2242], ["Si", 0.9822, 0.9531, 0.1972], ["Si", 0.7463, 0.0153, 0.9216], ["O", 0.3494, 0.718, 0.9763], ["O", 0.7485, 0.0521, 0.7873], ["O", 0.3211, 0.5885, 0.3209], ["O", 0.264, 0.9001, 0.0653], ["O", 0.6351, 0.9705, 0.2021], ["O", 0.8347, 0.3806, 0.1233], ["Si", 0.1268, 0.5698, 0.0334], ["O", 0.5061, 0.8669, 0.7934], ["Si", 0.4039, 0.1441, 0.7821], ["P", 0.8027, 0.6566, 0.6804], ["O", 0.4307, 0.9131, 0.2101], ["O", 0.2233, 0.8539, 0.8662], ["N", 0.0285, 0.3183, 0.2163], ["O", 0.2506, 0.0038, 0.2544], ["O", 0.6555, 0.0923, 0.9737], ["Si", 0.2587, 0.7055, 0.3517], ["P", 0.3295, 0.2955, 0.0846], ["O", 0.1744, 0.4317, 0.3365], ["Si", 0.7267, 0.3015, 0.1494], ["P", 0.9582, 0.4241, 0.5182], ["O", 0.2887, 0.0733, 0.8193], ["P", 0.5206, 0.9361, 0.6929], ["O", 0.2606, 0.8745, 0.6018], ["N", 0.2327, 0.3084, 0.5532], ["O", 0.9228, 0.756, 0.4201], ["Si", 0.317, 0.3623, 0.6553], ["O", 0.0349, 0.8625, 0.2869], ["N", 0.5116, 0.123, 0.2818], ["N", 0.1272, 0.2962, 0.8393], ["Si", 0.1805, 0.985, 0.8308], ["P", 0.4763, 0.1757, 0.397], ["O", 0.9781, 0.2848, 0.9936], ["O", 0.4502, 0.2613, 0.0756], ["P", 0.0028, 0.2673, 0.8647], ["O", 0.5061, 0.5889, 0.7491], ["N", 0.1638, 0.2069, 0.356], ["O", 0.1208, 0.9689, 0.7043], ["O", 0.8545, 0.972, 0.228], ["P", 0.8021, 0.7764, 0.895], ["P", 0.1556, 0.9586, 0.5806], ["O", 0.7832, 0.6685, 0.9577], ["P", 0.0516, 0.8066, 0.4032], ["P", 0.6388, 0.3663, 0.3777], ["P", 0.0841, 0.3262, 0.3336], ["O", 0.8464, 0.9414, 0.6235], ["O", 0.2056, 0.5505, 0.1402], ["N", 0.3573, 0.1578, 0.4339], ["O", 0.2667, 0.7849, 0.2356], ["P", 0.5186, 0.0228, 0.1939], ["O", 0.4874, 0.1771, 0.8825], ["N", 0.1324, 0.7051, 0.4011], ["Si", 0.6936, 0.1451, 0.4781], ["N", 0.0115, 0.331, 0.446], ["N", 0.753, 0.6587, 0.5441], ["O", 0.638, 0.9497, 0.6367], ["O", 0.8626, 0.3607, 0.6005], ["N", 0.0696, 0.9048, 0.4974], ["P", 0.3012, 0.9042, 0.1904], ["O", 0.868, 0.0358, 0.9797], ["O", 0.2742, 0.4335, 0.7664], ["O", 0.3967, 0.4685, 0.5965], ["O", 0.6655, 0.3781, 0.2541], ["Si", 0.2617, 0.4843, 0.2426], ["O", 0.0145, 0.4753, 0.6396], ["O", 0.3494, 0.7826, 0.4344], ["Si", 0.966, 0.9431, 0.9526], ["O", 0.7552, 0.176, 0.2039], ["O", 0.7175, 0.2796, 0.4319], ["O", 0.6554, 0.6807, 0.3544], ["O", 0.3873, 0.2569, 0.7064], ["O", 0.491, 0.0575, 0.0753], ["N", 0.5303, 0.6339, 0.5318]]}, "run_times": ["r²SCAN and HSE06 on the channel's crystal in our DFT code (8 atoms): 26 s on 16 vCPUs (Intel Xeon).", "melt, quench and vibrations of the glass with PET-MAD, 6 runs (114 atoms): 2,068 to 2,422 s each on 4 vCPUs (AMD EPYC).", "r²SCAN relaxation of the glass in our DFT code, 4 runs (114 atoms): 486 to 1,021 s each on 16 vCPUs (AMD EPYC, Intel Xeon).", "levels of the glass in our DFT code, once with HSE06 and twice with dielectric-dependent PBE0, 4 runs (114 atoms): 433 to 533 s each on 16 vCPUs (Intel Xeon).", "r²SCAN relaxation of the glass in our DFT code, with no result, 2 runs: 834 to 1,367 s each on 16 vCPUs (AMD EPYC, Intel Xeon).", "melt and quench of the insulator on the channel with PET-MAD, 10 runs (226 atoms): 649 to 1,453 s each on 16 vCPUs (AMD EPYC, Intel Xeon).", "r²SCAN relaxation of the stack in our DFT code, 10 runs (226 atoms): 111 to 513 s each on 16 vCPUs (AMD EPYC, Intel Xeon)."]}